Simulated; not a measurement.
{"formula": "Rb3Ge2Cl7", "space_group": "I4/mmm", "property": "band gap", "method": {"name": "HSE06, without phonons or spin–orbit coupling, but for the values that name the coupling", "program": "dft", "known_error": "In our tests on 31 oxides and halides of Zn, Cd, Ga, In, Ge, Sn or Sb, HSE06's gap was nearly always narrower than the measured one, by 0.55 eV on average."}, "notes": ["Coordinates of k are in the reciprocal axes of the conventional cell."], "values": {"band_gap_eV": 1.72, "gap_type": "direct", "valence_top_at": "zone-boundary point k = (0.5, 0.5, 0)", "conduction_bottom_at": "zone-boundary point k = (0.5, 0.5, 0)", "least_direct_gap_eV": 1.72, "band_gap_with_spin_orbit_eV": 1.65}, "structure": {"cell": {"a": 5.173, "c": 26.547}, "sites": [["Rb", "2a", 0, 0, 0], ["Rb", "4e", 0, 0, 0.1809], ["Ge", "4e", 0, 0, 0.3999], ["Cl", "2b", 0, 0, 0.5], ["Cl", "4e", 0, 0, 0.3023], ["Cl", "8g", 0, 0.5, 0.0971]], "relaxed_in": "r²SCAN+rVV10", "starting_structure": "a calculated one from the Alexandria database"}, "ground_state": {"method": "r²SCAN+rVV10", "program": "dft", "energy_above_hull_meV_per_atom": 38, "band_gap_eV": 1.27, "magnetic_order": "none"}, "notes_on_the_results": {"notes": ["The gap with spin–orbit coupling is HSE06's, less the 0.07 eV that the coupling takes from the gap in r²SCAN on this structure."]}, "run_times": {"this_property": ["HSE06 single point with band energies (12 atoms, 49 k-points, bands at 2 k-points): 42 s on 16 vCPUs (Intel Xeon).", "r²SCAN single point, 2 runs (12 atoms): 11 s (25 k-points) and 11 s (100 k-points) on 4 vCPUs (Intel Xeon).", "r²SCAN single point with band energies, 2 runs (12 atoms, 25 k-points): 13 s (bands at 8 k-points) and 16 s (bands at 31 k-points) on 4 vCPUs (Intel Xeon).", "r²SCAN+SOC single point with band energies (12 atoms, 25 k-points, with a search for the band edges over many further k-points): 13 s on 16 vCPUs (Intel Xeon).", "Together these used 18 vCPU-minutes.", "Of these, the runs added for a study of the band edges with spin–orbit coupling (methods run: r²SCAN, r²SCAN+SOC) used 6.9 vCPU-minutes.", "A calculation may also rest on runs that weren't added for it."]}}